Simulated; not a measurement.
{"formula": "Li2BaSnSe4", "space_group": "I-42m", "property": "electric field gradients and quadrupole couplings", "method": {"name": "r²SCAN+rVV10", "program": "dft", "known_error": "In our tests on 74 crystals, 83 quadrupole couplings of various elements lay typically 10% from the measured ones, and within 25% four times in five, though small ones can be far off."}, "notes": ["The gradients are for atoms at rest. Vzz is the tensor's principal value of largest size. A coupling is the size of eQVzz/h, for the isotope's tabulated quadrupole moment Q (Stone, IAEA, INDC(NDS)-0833, 2021).", "Spin–orbit coupling is left out, which can move the gradients at and beside Sn. In our tests it moved some heavy elements' by next to nothing, and Bi's in Bi₂Se₃ by over half.", "The remaining notes are on the crystal's structure and ground state.", "The gap in r²SCAN+rVV10 is typically 20 to 30% too narrow, by our tests."], "values": {"sites": {"Li": {"Vzz_1e21_V_per_m2": 0.176, "asymmetry": 0.0, "Vzz_axis": "along c", "isotope": "7Li", "quadrupole_coupling_size_MHz": 0.17, "highest_NQR_line_MHz": 0.085}, "Ba": {"Vzz_1e21_V_per_m2": -1.13, "asymmetry": 0.0, "isotope": "137Ba", "quadrupole_coupling_size_MHz": 6.44, "highest_NQR_line_MHz": 3.22}, "Sn": {"Vzz_1e21_V_per_m2": -0.28, "asymmetry": 0.0}, "Se": {"Vzz_1e21_V_per_m2": 30.3, "asymmetry": 0.03}}}, "structure": {"cell": {"a": 7.114, "c": 8.46}, "sites": [["Li", "4d", 0, 0.5, 0.25], ["Ba", "2a", 0, 0, 0], ["Sn", "2b", 0, 0, 0.5], ["Se", "8i", 0.2048, 0.2048, 0.3269]], "relaxed_in": "r²SCAN+rVV10", "starting_structure": "a calculated one, made by putting other elements into a structure from the Materials Project or the Crystallography Open Database and relaxing it with the learned potential PET-OMat"}, "ground_state": {"method": "r²SCAN+rVV10", "program": "dft", "energy_above_hull_meV_per_atom": 0, "magnetic_order": "none"}, "run_times": {"this_property": ["r²SCAN+rVV10 single point with electric field gradients (8 atoms, 192 k-points): 25 s on 4 vCPUs (Intel Xeon)."]}}